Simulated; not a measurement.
{"formula": "LaBr3", "space_group": "P6_3/m", "property": "band gap under pressure", "method": {"name": "r²SCAN+rVV10, from cells of slightly less and more volume with the shape and atoms relaxed, at 0 K", "program": "our DFT code", "known_error": "In our tests of r²SCAN on nine mostly stiff crystals without moments, the gap's dE/d ln V was on average 1.0 eV from the measured one and its dE/dP 7 meV per GPa, though a soft crystal's error per GPa can be many times that."}, "notes": ["The remaining notes are on the crystal's structure and ground state.", "Only estimates put some other structures of this formula higher, so one may still be lower. They rest partly on a stored DFT result in VASP's r²SCAN+rVV10, shifted by a fit to the scale of our DFT code's r²SCAN+rVV10, and partly on a structure that a learned potential relaxed, and DFT didn't.", "The gap of a halide in r²SCAN+rVV10 is typically 25 to 35% too narrow, by our tests."], "values": {"gap_slope_with_pressure_meV_per_GPa": null, "gap_slope_with_log_volume_eV": null, "least_direct_gap_slope_with_log_volume_eV": -1.45, "hydrostatic_bulk_modulus_GPa": 31.8}, "structure": {"cell": {"a": 7.964, "c": 4.509}, "sites": [["La", "2c", "1/3", "2/3", 0.25], ["Br", "6h", 0.3841, 0.086, 0.25]], "relaxed_in": "r²SCAN+rVV10", "starting_structure": "a measured one from the Crystallography Open Database"}, "ground_state": {"method": "r²SCAN+rVV10", "program": "our DFT code", "energy_above_hull_meV_per_atom": 0, "band_gap_eV": 3.61, "magnetic_order": "none"}, "notes_on_the_results": {"notes": ["With 2% less and more volume (steps of 0.02 in ln V), and the shape and atoms relaxed, the pressure changes by +0.68 and −0.60 GPa, which is a bulk modulus of 31.8 GPa. Each 1% of volume changes a by 0.50% and c by 0.01%.", "The r²SCAN+rVV10 gap changes by +27 meV when squeezed and by −39 meV when stretched. Those make no single slope, as the bottom of the conduction bands moves to another k-point when stretched. The squeezed side alone gives a dE/d ln V of −1.37 eV and the stretched side −1.94, and neither counts as a result.", "The least direct gap changes by +27 meV when squeezed and by −31 meV when stretched, so its dE/d ln V is −1.45 eV and its dE/dP is 45.6 meV per GPa."]}, "run_times": {"this_property": ["Our DFT code, r²SCAN+rVV10 relaxation in a fixed cell, 5 runs (8 atoms, 200 k-points): from 6 s (2 steps) to 10 s (3 steps) on 16 vCPUs (AMD EPYC), summing to 38 s.", "Our DFT code, r²SCAN+rVV10 single point with band energies, 3 runs (8 atoms, 45 k-points): from 9 s (bands at 36 k-points) to 10 s (bands at 37 k-points) on 4 vCPUs (AMD EPYC), summing to 28 s.", "Together these used 12 vCPU-minutes."]}}